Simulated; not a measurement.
{"formula": "Ba2Pt4InSn3", "space_group": "P-4m2", "property": "optical response and colour of a metal", "method": {"name": "r²SCAN", "program": "dft", "known_error": "In our tests on 21 metals, its reflectance near 633 nm missed the measured one by 4 percentage points in the median, but by 19 to 28 in copper, TiN and AuAl₂, and in an earlier test by 38 in VN."}, "notes": ["The spectrum is that of independent particles, without local fields or spin–orbit coupling. The free electrons' damping isn't calculated, but taken as 0.1 eV. The transitions between bands are smeared by 0.1 eV, and their lifetimes, which would smooth peaks and dips, are left out.", "A reflectance is a flat surface's at normal incidence, and the colour is that of its mirror reflection in daylight. They and ε are means over polarisations. The film is free-standing and has that mean ε, and the sunlight is AM1.5G. The sphere is far smaller than the wavelength, and a value for a range is a mean over photon energy.", "The lowest plasmon is taken as the first energy at which ε₁ rises through zero with an ε₂ under 2, or under 5 if that zero is sharp. The strongest peak of energy loss can lie far higher. Over 8 eV ε₁ often grazes zero, so the plasmon can be many eV wide, and another zero could have counted. Its energy hasn't been tested against measurement."], "values": {"unscreened_plasma_energy_of_free_electrons_eV": 4.11, "least_unscreened_plasma_energy_over_polarisations_eV": 3.23, "polarisation_of_plasmon_and_onset": "across c", "lowest_plasmon_eV": 11.59, "interband_onset_eV": null, "reflectance_percent": {"450 nm": 41, "550 nm": 63, "633 nm": 64, "650 nm": 64}, "permittivity_at_633_nm": {"ε1": -8.5, "ε2": 17}, "interband_ε2": {"0.5 eV": 71, "0.75 eV": 44, "1 eV": 35, "1.25 eV": 25, "1.5 eV": 20, "2 eV": 16, "3 eV": 6.8, "5 eV": 6.8}, "plasmonic_quality_−ε1/ε2_at_633_nm": 0.51, "colour_CIELAB": {"L*": 83, "a*": -5, "b*": 18, "C*": 18}, "sunlight_absorbed_by_an_opaque_piece_percent": 38, "daylight_through_a_10_nm_film_percent": 35, "width_of_hyperbolic_range_eV": 0.0, "absorption_of_a_small_sphere_in_water_um2_per_um3": {"400 to 700 nm": 28, "700 to 1350 nm": 5.7}, "mean_interband_ε2_from_800_to_2500_nm": 36}, "structure": {"cell": {"a": 4.767, "c": 10.688}, "sites": [["Ba", "2g", 0, 0.5, 0.2451], ["Pt", "1a", 0, 0, 0], ["Pt", "1b", 0.5, 0.5, 0], ["Pt", "2g", 0, 0.5, 0.6277], ["In", "1c", 0.5, 0.5, 0.5], ["Sn", "1d", 0, 0, 0.5], ["Sn", "2g", 0, 0.5, 0.8802]], "relaxed_in": "r²SCAN", "starting_structure": "a calculated one from the Alexandria database"}, "ground_state": {"method": "r²SCAN", "program": "dft", "energy_above_hull_meV_per_atom": 8, "magnetic_order": "none"}, "notes_on_the_results": {"notes": ["The free electrons' plasma energy is 4.11 eV (4.5 across c and 3.2 along c). The plasmon is given for light polarised across c, where the crystal conducts best. That polarisation's ε₁ first rises through zero at 3.94 eV, but with an ε₂ of 5.8 that is too damped to count as a plasmon. The lowest zero that is sharp, or has little loss, is the plasmon at 11.59 eV.", "Up to 8 eV, the mean ε₂ of the transitions between bands has a local peak of 7.0 at 5.4 eV. For light polarised across c, the ε₂ of the transitions between bands is already over 1 at 0.3 eV, the lowest energy that is looked at, so no onset is given. A clear window, in which it stays under 1 just above the plasmon, is looked for only where the plasmon lies under 5 eV.", "At 633 nm, depending on the polarisation, it reflects 61% across c and 69% along c, a contrast of 8 points.", "Between 0.5 and 5 eV, a small sphere of it in water absorbs with its most prominent peak at 2.61 eV, where its cross-section for each volume is 47 μm² per μm³ and ε is −2.5 + 3.7i for the polarisation that absorbs most. The sphere's plasmon needs ε₁ near −3.5 and a small ε₂.", "From 2.81 eV to 3.93 eV, ε₁ is negative for one polarisation and positive for another, and that is the widest of several such stretches. But to count as hyperbolic it has to be larger in size than ε₂ in both, and no such range is 0.05 eV wide. Within that stretch it comes nearest at 3.14 eV, where ε is −1.7 + 7.5i across c and 1.2 + 5.2i along c."]}, "run_times": {"this_property": ["r²SCAN single point with independent-particle optics (10 atoms, 256 k-points, 128-point k-mesh for the optics, 176 bands, k·p interpolation between the k-points): 3.0 min on 4 vCPUs (AMD EPYC)."]}}